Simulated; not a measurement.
{"formula": "Na3VSi4O11·H2O", "space_group": "P-1", "property": "band gap", "method": {"name": "HSE06, without phonons or spin–orbit coupling", "program": "dft", "known_error": "In our tests on seven magnetic oxides of Ti or V, HSE06's gap was 0.9 to 2.2 eV wider than the measured one."}, "notes": ["Excitations within a partly filled d shell can absorb light far below this gap.", "Coordinates of k are in the reciprocal axes of the conventional cell.", "The remaining notes are on the crystal's structure and ground state.", "r²SCAN+U can choose the wrong magnetic order, or give one to a crystal that really has none."], "caution": "The crystal's structure or ground state is in some doubt; see the notes after the results.", "structure": {"cell": {"a": 7.501, "b": 8.685, "c": 9.053, "alpha": 62.59, "beta": 83.56, "gamma": 88.32}, "sites": [["Na", "2i", 0.1324, 0.6015, 0.1761], ["Na", "2i", 0.1583, 0.1477, 0.5769], ["Na", "2i", 0.3539, 0.2613, 0.8737], ["V", "1a", 0, 0, 0], ["V", "1e", 0.5, 0.5, 0], ["H", "2i", 0.2982, 0.524, 0.4636], ["H", "2i", 0.3987, 0.436, 0.3615], ["Si", "2i", 0.1019, 0.2528, 0.1709], ["Si", "2i", 0.2364, 0.9085, 0.3049], ["Si", "2i", 0.2801, 0.7093, 0.6796], ["Si", "2i", 0.3854, 0.907, 0.8462], ["O", "2i", 0.0576, 0.2128, 0.0223], ["O", "2i", 0.0696, 0.6646, 0.761], ["O", "2i", 0.1023, 0.8378, 0.2254], ["O", "2i", 0.139, 0.0654, 0.3381], ["O", "2i", 0.2332, 0.0328, 0.8629], ["O", "2i", 0.2694, 0.3816, 0.1213], ["O", "2i", 0.2816, 0.7505, 0.484], ["O", "2i", 0.2869, 0.4311, 0.4339], ["O", "2i", 0.346, 0.8887, 0.678], ["O", "2i", 0.4, 0.7178, 0.9991], ["O", "2i", 0.4084, 0.5519, 0.7693], ["O", "2i", 0.4255, 0.9847, 0.1893]], "relaxed_in": "r²SCAN+U (U = 1 eV on V)", "starting_structure": "a calculated one from the Materials Project"}, "values": {"band_gap_eV": 3.4, "gap_type": "direct", "valence_top_at": "zone-boundary point k = (0, 0, 0.5)", "conduction_bottom_at": "zone-boundary point k = (0, 0, 0.5)", "least_direct_gap_eV": 3.4, "sizes_of_the_largest_moments_within_atomic_spheres_μB": {"V": 1.55}}, "ground_state": {"method": "r²SCAN+U", "program": "dft", "energy_above_hull_meV_per_atom": 4, "band_gap_eV": 1.73, "magnetic_order": "ferromagnetic", "kind_of_order_is_decided_in_this_method": false}, "notes_on_the_results": {"notes": ["Both edges belong to the majority spin.", "The remaining notes are on the crystal's structure and ground state.", "The magnetic order is undecided, since the lowest states are too close to rank with confidence."]}, "run_times": {"this_property": ["HSE06 single point with band energies (44 atoms, 18 k-points, bands at 8 k-points, spin-polarised): 95 s on 32 vCPUs (Intel Xeon)."]}}